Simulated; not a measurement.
{"formula": "Cs3TlMg2Br8", "space_group": "P-3m1", "property": "refractive index and optical absorption", "method": {"name": "r²SCAN+rVV10 by independent particles, moved to HSE06's gap, without excitons, local fields, phonons or spin–orbit coupling", "program": "dft", "known_error": "In our tests on 54 crystals with direct gaps over 1.2 eV, it missed the refractive index measured below the gap by 3% on average, while Abbe numbers were about a quarter too high, and absorption near the edge was often only half the measured."}, "notes": ["The onsets share the error of HSE06's gap. In our tests on ten halides of Tl or Pb, HSE06 without spin–orbit coupling missed the measured gap by 0.3 eV on average, either way.", "In our tests on five halides of Tl or Pb, HSE06's gap with the coupling was 0.4 to 1.0 eV narrower than the measured one.", "The remaining notes are on the crystal's structure and ground state.", "Without spin–orbit coupling, the gap in r²SCAN+rVV10 of a halide of Tl or Pb is typically about 10% too narrow.", "With spin–orbit coupling a gap in r²SCAN+rVV10 is usually too narrow, so it needn't be nearer the real one than the gap without."], "caution": "Some of these results are doubtful; see the notes after them.", "values": {"refractive_index_at_long_wavelengths": 1.73, "electronic_permittivity": 3.0, "refractive_index_at_589_nm": 1.77, "refractive_index_at_589_nm_by_polarisation": {"across c": 1.75, "along c": 1.8}, "birefringence_at_long_wavelengths": 0.049, "birefringence_at_589_nm": 0.053, "abbe_number": 28, "onset_of_direct_absorption_at_1_per_μm_eV": 5.0, "onset_above_band_gap_eV": 0.09, "onset_of_direct_absorption_at_10_per_μm_eV": 5.03, "direct_absorption_at_589_nm_per_μm": 0, "efficiency_of_an_ideal_solar_cell_0.5_μm_thick_by_direct_absorption_percent": 0.0}, "structure": {"cell": {"a": 7.869, "c": 10.238}, "sites": [["Cs", "1a", 0, 0, 0], ["Cs", "2d", "1/3", "2/3", 0.3882], ["Tl", "1b", 0, 0, 0.5], ["Mg", "2d", "1/3", "2/3", 0.815], ["Br", "2d", "1/3", "2/3", 0.0522], ["Br", "6i", 0.1694, 0.8306, 0.7072]], "relaxed_in": "r²SCAN+rVV10", "starting_structure": "a calculated one from the Alexandria database"}, "ground_state": {"method": "r²SCAN+rVV10", "program": "dft", "energy_above_hull_meV_per_atom": 78, "magnetic_order": "none"}, "notes_on_the_results": {"notes": ["Every transition is moved up by 0.46 eV, which makes the least direct gap 5.00 eV, as in HSE06. The band gap in HSE06 is 4.91 eV, and without phonons nothing is absorbed between the two.", "The transition across r²SCAN+rVV10's least direct gap, at M, is allowed: its Kane energy 2|p|²/m is 1.42 eV, as a mean over polarisations (2.0 across c and 0.35 along c).", "Up to 12 eV, the mean ε₂, smoothed by 0.1 eV, has 5 peaks, of which the lowest in energy and the most prominent are 1.4 at 5.1 eV, 3.1 at 6.3 eV, 3.3 at 7.2 eV and 4.4 at 8.0 eV.", "Spin–orbit coupling, which is left out, narrows the least direct gap by 0.30 eV, and may move the onsets by as much."]}, "run_times": {"this_property": ["HSE06 single point with band energies (14 atoms, 18 k-points, bands at 3 k-points): 21 s on 16 vCPUs (Intel Xeon).", "r²SCAN+rVV10 single point with independent-particle optics (14 atoms, 36 k-points, 150 bands, k·p interpolation between the k-points): 77 s on 4 vCPUs (Intel Xeon).", "r²SCAN+rVV10 single point with independent-particle optics (14 atoms, 36 k-points, 1 k-point for the optics, 49 empty bands): 55 s on 4 vCPUs (Intel Xeon).", "Together these used 14 vCPU-minutes."]}}